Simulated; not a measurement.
{"step": "Hf(HBr)NBr3* → HfNBr3* + HBr*", "face": "HfN(100)", "about": "Part of a network of reactions for the thermal atomic layer deposition of HfN on itself. The slab was cut from the crystal at rev-vdW-DF2's lattice (a = 4.529 Å), and is 6.9 Å thick, with its lowest 50% of atoms held and Hf and N outermost. In rev-vdW-DF2 it had the lowest surface energy of 6 endings with the film's own formula, of 6 low-index faces that aren't polar, each in its smallest cell. In rev-vdW-DF2's tests of this slab with Cl, CO and an adatom, a finer k-mesh than the energies' moved an energy of adsorption by up to 0.02 eV (1.1%), a wider cell (where the site was the same) by 0.01 eV (0.6%), and more held layers by 0.07 eV (3.0%), where the percentages are of those energies' mean size. Its low work function can bring the program's warning of density in the vacuum, but 7.5 Å more vacuum moved the energies of NH₃, NH₂ and Br by at most 0.001 eV (0.1% of their binding). Vibrations are taken on a rigid slab, so by the reduced mass the stretch of a bond to one of its N, other than H's, can be a quarter or more too low.", "method": "Plane-wave PAW DFT in our DFT code. rev-vdW-DF2 made the structures and vibrations, from starts that learned potentials proposed, and r²SCAN+rVV10, optB88-vdW and RPBE are single points on those structures. optB88-vdW is close kin to rev-vdW-DF2, so their agreement shows little, and RPBE has no dispersion, so it binds large fragments too weakly. A star marks what is adsorbed. Each fragment is alone in its cell on a clean face, where a film that grows is crowded and rough. Energies are electronic, with no zero-point energy unless they say so. The slab is Hf40N40, with its lowest 40 atoms held, in a cell of 1.03 nm² by 25 Å, with a dipole correction. Its k-mesh is 2×2 shifted for structures and 3×3 for energies, which are extrapolated from a Gaussian smearing of 0.2 eV. Each energy had a search for lower electronic states. rev-vdW-DF2's also tested for a magnet, and the other methods have spin only where it found one. Wavenumbers are with the slab held still, so by the reduced mass the stretch of a bond to one of its atoms is too low, by up to about half where that atom is much the lighter. Reactants and products are each at their lowest found, and apart, from runs that aren't among those timed here. Atoms count as bonded within 1.22 times the sum of their covalent radii plus 0.1 Å, and hollows of different stacking aren't told apart.", "search": "The learned potential PET-MAD began 18 scans and 40 guesses with the bonds half made, and refined the lowest, which it also tried at 24 other places. Another learned potential climbed from 32 copies of the lowest tops. DFT tried 2 of the lowest paths, and a lower one may exist. Moves between sites and conformers are taken to be faster than the step. One calculator jumped between all these structures, which is the likely cause of any warning on its trajectory's energy.", "known_errors": ["Against 15 barriers of small molecules on Ru, Rh, Ir and NiAl, derived from measurements (three are those of functionals that match molecular beams, one of them RPBE), the mean absolute error was 0.41 eV (46% of the mean size) in rev-vdW-DF2, 0.50 (55%) in r²SCAN+rVV10, 0.35 (39%) in optB88-vdW and 0.16 (18%) in RPBE. On average rev-vdW-DF2 put the 7 from the gas 0.56 eV (77%) too low, the 5 splittings on the surface 0.29 eV (31%) too low and the 3 recombinations 0.28 eV (22%) too high. In rev-vdW-DF2, 29 differences between them of over 0.2 eV (0.87 on average) were 58% off, and 86% had the right sign. So rev-vdW-DF2 missed our pass mark (0.2 eV and 25%, with differences under 50% off and 85% right in sign). RPBE met it. Trends between faces are barely tested. No measured case had a halogen, a precursor or a large ligand, or was on Mo or a silicide.", "In all 26 whole reactions that were checked against tabulated enthalpies (of metal halides, carbonyls and RuO₄), all four methods put the way from the gaseous precursor to the film too far uphill, by a mean 1.6 to 1.9 eV a molecule (47% to 57% of the mean size). Their spread doesn't show this error, and how it's shared among the steps is unknown.", "A random 162 steps were searched again on PET-MAD alone, about three times as hard and from another seed. In rev-vdW-DF2 its top was over 0.1 eV lower (about 14% of a typical barrier) in 24, and that much higher in 11. Only 10 of the lower ones were converged saddles that lead to the products, and those were at most 0.5 eV lower.", "As a test of the program alone, VASP made r²SCAN+rVV10 single points on the same structures for 1099 steps of smaller fragments without spin. Its barriers differed from our DFT code's by a mean 0.004 eV (0.6% of their mean size), and by at most 0.03."], "outcome": "On the lowest proposed path DFT couldn't converge this step's saddle, so the barrier is only an estimate, which may be too high or too low. The top is no stationary point: DFT relaxed it with its reacting coordinates held where PET-MAD's path was highest, and with springs on any other bond within the adsorbate that was about to part. ", "in_rev-vdW-DF2": {"apart": {"Hf(HBr)NBr3*": "Hf to 4 Hf and 1 N; Br to 1 Hf (×3); N to 1 Hf", "HfNBr3*": "Hf to 4 Hf and 1 N; Br to 1 Hf (×3); N to 1 Hf"}, "at_the_top": {"bonds_to_the_slab_Å": {"Hf1–N(s)": [2.15], "Hf1–Hf(s)": [3.01, 3.29, 3.3, 3.42], "Br4–Hf(s)": [2.75], "Br5–Hf(s)": [2.77], "Br6–Hf(s)": [2.76], "N7–Hf(s)": [1.97]}, "own_bonds_Å": {"Br2–H3": 1.45, "Hf1–Br4": 2.88, "Hf1–Br5": 2.68, "Hf1–Br6": 2.68, "Hf1–N7": 1.89}, "bader_charge_e": -1.43, "bader_charges_e": {"Hf1": 1.98, "Br2": -0.11, "H3": 0.08, "Br4": -0.69, "Br5": -0.65, "Br6": -0.65, "N7": -1.4}, "work_function_eV": {"clean": 2.87, "with_it": 4.0}, "d_band_centre_of_the_bonded_atoms_when_clean_eV": 1.44, "largest_move_of_a_slab_atom_Å": 0.35, "wavenumbers_cm-1": "23i 17 44 55 61 61 79 97 107 120 125 138 151 182 189 232 319 345 636 746 2427", "structure_Å": "Hf1 0.00 0.00 2.27; Br2 -0.43 -2.82 4.74; H3 -0.17 -3.36 6.06; Br4 1.26 2.55 2.70; Br5 -2.27 1.35 2.72; Br6 2.45 -0.98 2.70; N7 -0.86 -1.68 2.14; Hf(s) 2.17 -0.86 -0.04; Hf(s) -0.98 -1.95 0.19; Hf(s) 1.13 2.26 -0.03; Hf(s) -2.01 1.22 -0.04; N(s) 0.08 0.18 0.13"}}, "notes": ["HBr* has no energy, as it relaxed to Br* + H*."], "doubts": ["Some of these results are doubtful; see the notes after them."], "notes_on_the_results": {"doubts": ["No minimum was found for HBr on this face, so the barrier leaves out the products. With HBr as a gas they lie 0.43 eV above the reactants in rev-vdW-DF2, and 0.21 eV above this top, so freeing it takes at least that much more."]}, "run_times": ["a search for a fragment's poses with the learned potential PET-MAD (87 atoms): 749 s on 16 vCPUs (AMD EPYC).", "a search for a step's saddles with the learned potential PET-MAD (87 atoms): 1,847 s on 16 vCPUs (Intel Xeon).", "rev-vdW-DF2 search for a saddle and its ends in our DFT code, with the learned potential PET-MAD choosing the steps (87 atoms): 5,461 s on 16 vCPUs (Intel Xeon).", "rev-vdW-DF2 relaxation of a slab in our DFT code (80 atoms): 41 s on 16 vCPUs (AMD EPYC).", "rev-vdW-DF2 single point on a slab in our DFT code, with a search for lower electronic states, 3 runs (80 to 87 atoms): 50 to 641 s each on 16 vCPUs (AMD EPYC, Intel Xeon).", "r²SCAN+rVV10 single point on a slab in our DFT code, with a search for lower electronic states, 2 runs (80 to 87 atoms): 185 to 569 s each on 16 vCPUs (AMD EPYC, Intel Xeon).", "optB88-vdW single point on a slab in our DFT code, with a search for lower electronic states, 2 runs (80 to 87 atoms): 68 to 89 s each on 16 vCPUs (AMD EPYC).", "RPBE single point on a slab in our DFT code, with a search for lower electronic states, 2 runs (80 to 87 atoms): 60 to 220 s each on 16 vCPUs (AMD EPYC, Intel Xeon).", "searches for saddles and their ends with a learned potential, and not DFT (87 atoms): 40 s on one shared H100.", "rev-vdW-DF2 force constants of an adsorbate by finite differences in our DFT code, 2 runs (87 atoms): 513 to 575 s each on 16 vCPUs (Intel Xeon)."]}